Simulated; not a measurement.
{"material": "amorphous Ge₀.₆Si₀.₄O₂ on GaN", "family": "amorphous insulators on GaN and silicon carbide", "design": {"channel": "GaN", "host": "Ge", "guest": "Si", "share": 0.4, "nitrogen": 0}, "what": "one cell of amorphous Ge₀.₆Si₀.₄O₂", "formula": "Ge23O76Si15", "method": "Quenched from the melt with the learned potential PET-MAD, which also gave the vibrations, and relaxed with its cell in r²SCAN (our DFT code). The gap with vibrations is from one snapshot, so its difference from the gap at rest is noisy. A gap is at Γ. It passes over one filled level for every 20 anions, and up to as many empty ones that are spread over fewer than ten atoms. The optical permittivity is from r²SCAN in VASP.", "check_against_measurements": {"summary": "Barriers for holes were compared with 18 photoemission values from three groups, mostly of simple oxides on GaN. A change of insulator within one group's values was 0.63 eV off, against 1.03 eV for predicting no change, but among the metal oxides alone it was hardly better than predicting no change. Barriers for electrons failed the same check (1.6 eV off, no better than no change), and oxynitrides, the interface's own dipole and the other properties are unchecked.", "properties": {"barrier for holes": {"bar": "missed, with an error in a change of 0.63 eV, where 0.5 was allowed and predicting no change gives 1.03", "least_change_taken_as_resolved": "0.65 eV"}}, "failed": {"barrier for electrons": "an error in a change of 1.63 eV, against a bar of 0.50 and 1.60 for predicting no change"}}, "known_limit": "Against 12 measured cases on GaN and SiC, ten of this method's conduction edges were within about 0.8 eV, as often high as low. MgO's was about 3 eV too low, and that of an oxide of Al and Ti 1.5 eV too high. So a change in the barrier for electrons between insulators was no better than predicting none.", "caveats": ["By our own rule, a cell is partly crystallised if its cations' strongest Bragg peak is over half a perfect crystal's. Glassy ones have 0.15 to 0.4 of it, and some lie between.", "The hybrid's gaps of these glasses can miss those of real films by about 2 eV either way. Silica's is 9.9 eV against a measured 8.9 (Afanas'ev and Stesmans, 2000), and MgO's barriers on GaN are 2.3 eV for holes and 0.1 for electrons, against a measured 1.2 and 2.8 (Supardan and colleagues, 2019)."], "quench_ps": 14.7, "partly_crystallised": false, "density_g_cm3": 3.258, "optical_permittivity_zz": 2.476, "gap_ev": {"r2scan": 4.374, "hse06": 5.614, "dielectric_dependent_pbe0": 8.058, "dielectric_dependent_pbe0_with_vibrations": 7.404}, "cations": {"Ge": {"anions_around": 4.0, "median_bond_angstrom": 1.747}, "Si": {"anions_around": 4.0, "median_bond_angstrom": 1.622}}, "largest_force_left_ev_angstrom": 0.047, "structure_from_learned_potential": {"lattice_angstrom": [[11.912, 0.0, 0.0], [0.0, 11.912, 0.0], [0.0, 0.0, 11.912]], "sites_fractional": [["O", 0.4294, 0.4094, 0.6664], ["O", 0.6098, 0.364, 0.1581], ["O", 0.0104, 0.142, 0.0649], ["Si", 0.758, 0.9045, 0.0463], ["Ge", 0.103, 0.1137, 0.9554], ["O", 0.7709, 0.8762, 0.6962], ["O", 0.7684, 0.3369, 0.3124], ["Ge", 0.9397, 0.9431, 0.874], ["Ge", 0.3321, 0.7573, 0.2914], ["O", 0.8444, 0.0668, 0.2991], ["Ge", 0.2943, 0.3632, 0.6878], ["O", 0.2262, 0.0152, 0.7824], ["O", 0.7791, 0.6554, 0.7427], ["Ge", 0.1745, 0.1365, 0.7184], ["Ge", 0.5537, 0.8248, 0.6124], ["Ge", 0.9101, 0.3261, 0.3509], ["Si", 0.0484, 0.1659, 0.4726], ["O", 0.1921, 0.7514, 0.5697], ["Ge", 0.8836, 0.3649, 0.8613], ["O", 0.6003, 0.255, 0.9469], ["O", 0.6543, 0.7643, 0.5261], ["O", 0.4397, 0.691, 0.9878], ["Si", 0.2387, 0.4893, 0.0979], ["Si", 0.9206, 0.9852, 0.3794], ["O", 0.8989, 0.6373, 0.2769], ["O", 0.9253, 0.2284, 0.4615], ["O", 0.5005, 0.4743, 0.9816], ["Ge", 0.6597, 0.6243, 0.4829], ["O", 0.4748, 0.7781, 0.2655], ["Si", 0.714, 0.047, 0.2632], ["O", 0.6006, 0.6215, 0.1256], ["O", 0.0239, 0.6437, 0.4606], ["O", 0.1223, 0.2625, 0.4116], ["O", 0.2252, 0.589, 0.0058], ["O", 0.5725, 0.5674, 0.5844], ["Si", 0.2808, 0.2483, 0.0783], ["Si", 0.7058, 0.2812, 0.2054], ["O", 0.1646, 0.4974, 0.2163], ["O", 0.2554, 0.8367, 0.9549], ["O", 0.5909, 0.5861, 0.3587], ["O", 0.3622, 0.4984, 0.1661], ["O", 0.4498, 0.9873, 0.3995], ["O", 0.9368, 0.0174, 0.7448], ["Ge", 0.2998, 0.7164, 0.0247], ["O", 0.2882, 0.9505, 0.5551], ["O", 0.8181, 0.4932, 0.8906], ["O", 0.0893, 0.1338, 0.5983], ["O", 0.2646, 0.7461, 0.1634], ["O", 0.8705, 0.9634, 0.5037], ["O", 0.973, 0.3842, 0.7448], ["Si", 0.9161, 0.584, 0.4026], ["Si", 0.3178, 0.9838, 0.4252], ["O", 0.5754, 0.9671, 0.5808], ["O", 0.7926, 0.2497, 0.8387], ["O", 0.652, 0.8662, 0.9685], ["O", 0.8028, 0.5952, 0.4784], ["O", 0.279, 0.1124, 0.4063], ["O", 0.6593, 0.9861, 0.3705], ["O", 0.9134, 0.8002, 0.8493], ["Ge", 0.2902, 0.5003, 0.2997], ["Ge", 0.2502, 0.2443, 0.3469], ["O", 0.0693, 0.9718, 0.9343], ["Ge", 0.5808, 0.9353, 0.8594], ["O", 0.2718, 0.8782, 0.35], ["O", 0.9294, 0.8656, 0.3141], ["O", 0.2393, 0.144, 0.0009], ["O", 0.0889, 0.1881, 0.8279], ["O", 0.6587, 0.0612, 0.844], ["O", 0.4226, 0.7771, 0.5589], ["O", 0.7065, 0.974, 0.1506], ["O", 0.9523, 0.4546, 0.4004], ["O", 0.4412, 0.9748, 0.889], ["Ge", 0.3136, 0.9153, 0.8452], ["Ge", 0.5289, 0.3429, 0.038], ["Ge", 0.8336, 0.9986, 0.6398], ["Si", 0.8526, 0.7692, 0.7302], ["O", 0.2226, 0.3667, 0.0418], ["O", 0.6555, 0.3528, 0.5578], ["Ge", 0.5719, 0.4365, 0.6472], ["Si", 0.5641, 0.0238, 0.4579], ["O", 0.0396, 0.0497, 0.3988], ["Ge", 0.5895, 0.6882, 0.2538], ["O", 0.0694, 0.5954, 0.7059], ["Ge", 0.8444, 0.7689, 0.2421], ["O", 0.8315, 0.7997, 0.0986], ["O", 0.3119, 0.6292, 0.3679], ["O", 0.5607, 0.8274, 0.7591], ["Ge", 0.0625, 0.6884, 0.5929], ["O", 0.9677, 0.3506, 0.9808], ["O", 0.1801, 0.4074, 0.599], ["Ge", 0.1002, 0.4534, 0.7188], ["O", 0.5921, 0.2319, 0.7291], ["O", 0.317, 0.8158, 0.7395], ["O", 0.9879, 0.3052, 0.2273], ["O", 0.7687, 0.1288, 0.6247], ["O", 0.2954, 0.216, 0.6897], ["O", 0.8402, 0.9842, 0.9732], ["O", 0.9492, 0.7714, 0.6342], ["Si", 0.6635, 0.1993, 0.8427], ["O", 0.6487, 0.1636, 0.2429], ["O", 0.6399, 0.6292, 0.9124], ["O", 0.7058, 0.7704, 0.2895], ["Ge", 0.9393, 0.2648, 0.0961], ["Si", 0.7206, 0.5631, 0.8266], ["Ge", 0.6508, 0.2102, 0.5952], ["O", 0.794, 0.2503, 0.1052], ["O", 0.4145, 0.2597, 0.0694], ["O", 0.3194, 0.3746, 0.3743], ["Si", 0.3013, 0.8228, 0.6058], ["O", 0.5696, 0.157, 0.4864], ["O", 0.6479, 0.4636, 0.7685], ["O", 0.2455, 0.2177, 0.2055], ["O", 0.2196, 0.4219, 0.8047], ["Si", 0.543, 0.6032, 0.004]]}, "structure_after_r2scan": {"lattice_angstrom": [[11.899, -0.201, -0.22], [-0.201, 11.765, 0.091], [-0.22, 0.091, 12.049]], "sites_fractional": [["O", 0.4216, 0.411, 0.6548], ["O", 0.6271, 0.3673, 0.144], ["O", 0.0218, 0.1491, 0.0692], ["Si", 0.7544, 0.9086, 0.051], ["Ge", 0.1068, 0.1141, 0.9615], ["O", 0.7704, 0.878, 0.6886], ["O", 0.778, 0.3392, 0.3071], ["Ge", 0.9311, 0.9493, 0.8809], ["Ge", 0.3308, 0.7588, 0.2805], ["O", 0.8459, 0.0725, 0.3035], ["Ge", 0.2901, 0.3632, 0.6922], ["O", 0.2155, 0.0026, 0.7759], ["O", 0.7731, 0.6567, 0.7412], ["Ge", 0.1725, 0.1337, 0.7249], ["Ge", 0.5578, 0.8212, 0.6118], ["Ge", 0.9191, 0.3304, 0.351], ["Si", 0.057, 0.1688, 0.4758], ["O", 0.1919, 0.744, 0.5705], ["Ge", 0.8801, 0.3699, 0.8688], ["O", 0.588, 0.249, 0.9399], ["O", 0.6536, 0.7661, 0.5221], ["O", 0.4378, 0.6898, 0.9823], ["Si", 0.2433, 0.4829, 0.093], ["Si", 0.9217, 0.9901, 0.3852], ["O", 0.8923, 0.6383, 0.2787], ["O", 0.9371, 0.2332, 0.4619], ["O", 0.4969, 0.4718, 0.9792], ["Ge", 0.6529, 0.6253, 0.4775], ["O", 0.4727, 0.7812, 0.2511], ["Si", 0.7146, 0.0488, 0.2655], ["O", 0.6003, 0.624, 0.1226], ["O", 0.0075, 0.6594, 0.4681], ["O", 0.1397, 0.2625, 0.4185], ["O", 0.2232, 0.5816, 0.0001], ["O", 0.5696, 0.5698, 0.5811], ["Si", 0.2883, 0.2416, 0.0834], ["Si", 0.7146, 0.2807, 0.2006], ["O", 0.1715, 0.4851, 0.2085], ["O", 0.2504, 0.8286, 0.9435], ["O", 0.5765, 0.5874, 0.3553], ["O", 0.3679, 0.5041, 0.162], ["O", 0.4532, 0.9762, 0.3949], ["O", 0.9288, 0.029, 0.7547], ["Ge", 0.2987, 0.7119, 0.0183], ["O", 0.2931, 0.9436, 0.5467], ["O", 0.8145, 0.4971, 0.8927], ["O", 0.0891, 0.1319, 0.6027], ["O", 0.2618, 0.7458, 0.1521], ["O", 0.8779, 0.9736, 0.5102], ["O", 0.9693, 0.3832, 0.7564], ["Si", 0.9083, 0.5865, 0.4048], ["Si", 0.3216, 0.978, 0.419], ["O", 0.5779, 0.9664, 0.5796], ["O", 0.7857, 0.2537, 0.844], ["O", 0.6462, 0.8674, 0.9732], ["O", 0.7924, 0.5866, 0.4725], ["O", 0.2926, 0.1101, 0.4037], ["O", 0.6622, 0.9887, 0.3736], ["O", 0.8997, 0.8057, 0.8561], ["Ge", 0.2986, 0.4988, 0.2928], ["Ge", 0.2591, 0.2419, 0.346], ["O", 0.0647, 0.9719, 0.9412], ["Ge", 0.5783, 0.9313, 0.8578], ["O", 0.2696, 0.8754, 0.3402], ["O", 0.9237, 0.8689, 0.3232], ["O", 0.247, 0.1347, 0.0067], ["O", 0.0963, 0.1888, 0.8336], ["O", 0.6579, 0.0593, 0.841], ["O", 0.4242, 0.7703, 0.559], ["O", 0.7061, 0.9747, 0.1548], ["O", 0.9574, 0.4613, 0.4035], ["O", 0.4406, 0.9721, 0.8824], ["Ge", 0.311, 0.9103, 0.8384], ["Ge", 0.5324, 0.3399, 0.034], ["Ge", 0.8334, 0.0069, 0.6408], ["Si", 0.8497, 0.7729, 0.7324], ["O", 0.2317, 0.3584, 0.038], ["O", 0.6495, 0.3572, 0.5601], ["Ge", 0.5659, 0.4378, 0.6452], ["Si", 0.566, 0.0218, 0.4561], ["O", 0.0449, 0.0532, 0.4012], ["Ge", 0.5837, 0.6887, 0.2481], ["O", 0.0671, 0.5921, 0.7075], ["Ge", 0.8403, 0.7715, 0.2456], ["O", 0.8279, 0.8037, 0.1037], ["O", 0.3127, 0.6299, 0.3589], ["O", 0.5651, 0.8232, 0.7577], ["Ge", 0.0581, 0.6915, 0.5996], ["O", 0.9665, 0.3593, 0.9889], ["O", 0.166, 0.395, 0.6085], ["Ge", 0.0981, 0.4501, 0.7257], ["O", 0.5869, 0.228, 0.7245], ["O", 0.3244, 0.8131, 0.7347], ["O", 0.9966, 0.3072, 0.2329], ["O", 0.7678, 0.1361, 0.6198], ["O", 0.2961, 0.2151, 0.7037], ["O", 0.8371, 0.991, 0.9793], ["O", 0.9546, 0.7766, 0.6501], ["Si", 0.6571, 0.1985, 0.8411], ["O", 0.6496, 0.165, 0.2404], ["O", 0.6387, 0.6301, 0.9124], ["O", 0.7028, 0.7696, 0.2913], ["Ge", 0.9468, 0.2665, 0.1015], ["Si", 0.7153, 0.5651, 0.8276], ["Ge", 0.6463, 0.2119, 0.5941], ["O", 0.802, 0.2414, 0.1084], ["O", 0.4226, 0.2567, 0.0846], ["O", 0.3331, 0.3743, 0.3678], ["Si", 0.3054, 0.8165, 0.6024], ["O", 0.5666, 0.1569, 0.4824], ["O", 0.638, 0.4644, 0.7703], ["O", 0.2458, 0.2139, 0.2067], ["O", 0.226, 0.4287, 0.8063], ["Si", 0.5413, 0.6035, 0.0008]]}, "run_times": ["r²SCAN and HSE06 on the channel's crystal in our DFT code (4 atoms): 11 s on 16 vCPUs (Intel Xeon).", "melt, quench and vibrations of the glass with PET-MAD, 6 runs (114 atoms): 2,387 to 2,602 s each on 4 vCPUs (AMD EPYC).", "r²SCAN relaxation of the glass in our DFT code, 6 runs (114 atoms): 89 to 183 s each on 16 vCPUs (AMD EPYC).", "levels of the glass in our DFT code, once with HSE06 and twice with dielectric-dependent PBE0, 6 runs (114 atoms): 333 to 648 s each on 16 vCPUs (AMD EPYC, Intel Xeon).", "melt and quench of the insulator on the channel with PET-MAD, 10 runs (297 atoms): 989 to 3,298 s each on 16 vCPUs (AMD EPYC, Intel Xeon).", "r²SCAN relaxation of the stack in our DFT code, 10 runs (387 atoms): 531 to 1,775 s each on 16 vCPUs (AMD EPYC, Intel Xeon)."]}